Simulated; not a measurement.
{"formula": "Na2LaCeSe4", "space_group": "P2/m", "property": "effective masses", "method": {"name": "r²SCAN+rVV10 without spin–orbit coupling or phonons, as the bare bands' conductivity masses, averaged over each edge's carriers at 300 K", "program": "The DFT code and BoltzTraP2 26.3.1"}, "notes": ["A carrier's mass is the harmonic mean over directions.", "The distance to the next band is the least at one k-point, among the states within 0.1 eV of the edge.", "The moments are held in their order, which a real crystal may have lost at 300 K. Another order, even of nearly the same energy, can halve or double a heavy mass.", "Values are capped at 50 mₑ. A heavier mass is only rough, and the interpolation's noise can make it far too light.", "The remaining notes are on the crystal's structure and ground state.", "r²SCAN leaves the 4f electron of trivalent Ce at the Fermi level, which can make an insulator a metal. A partly filled 4f shell has several states in r²SCAN, and a calculation can end in one that is up to 0.1 eV per atom above the lowest.", "r²SCAN+rVV10 can choose the wrong magnetic order, or give one to a crystal that really has none."], "caution": "Some of these results are doubtful; see the notes after them.", "values": {"electron_mass_mₑ": 7.2, "electron_masses_by_direction_mₑ": {"at 5° from a": 6.6, "along b": 7.0, "at 5° from the normal to the ab plane": 8.2}, "electron_density_of_states_mass_mₑ": 7.2, "effective_density_of_conduction_states_at_300_K_per_cm3": 4.8e+20, "distance_to_the_next_conduction_band_of_its_spin_eV": 0.0, "hole_mass_mₑ": "over 50", "hole_masses_by_direction_mₑ": {"at 7° from a": "over 50", "at 7° from the normal to the ab plane": "over 50", "along b": "over 50"}, "hole_density_of_states_mass_mₑ": 28, "effective_density_of_valence_states_at_300_K_per_cm3": 3.6e+21, "distance_to_the_next_valence_band_of_its_spin_eV": 1.49}, "structure": {"cell": {"a": 7.285, "b": 4.327, "c": 7.494, "beta": 110.07}, "sites": [["Na", "1a", 0, 0, 0], ["Na", "1f", 0, 0.5, 0.5], ["La", "1e", 0.5, 0.5, 0], ["Ce", "1g", 0.5, 0, 0.5], ["Se", "2m", 0.2583, 0, 0.7503], ["Se", "2n", 0.2594, 0.5, 0.2554]], "relaxed_in": "r²SCAN+rVV10", "starting_structure": "a calculated one from the Alexandria database"}, "ground_state": {"method": "r²SCAN+rVV10", "program": "dft", "energy_above_hull_meV_per_atom": 0, "magnetic_order": "antiferromagnetic", "kind_of_order_is_decided_in_this_method": false}, "notes_on_the_results": {"notes": ["Holes: 790 mₑ at 7° from a, 3000 at 7° from the normal to the ab plane and 6300 along b, with a harmonic mean of 1700. Their density-of-states mass, with all bands and valleys, is 27.5 mₑ. At the edge's own wavevector, the next band of its spin lies 1.53 eV lower. Among the states within 0.1 eV of the edge, that vertical distance falls to about 1.49 eV.", "The gap of these bands, 1.00 eV, is well under HSE06's, 2.86, so their edges may be other states than the real ones, or have other shapes.", "The conduction band may be cerium's 4f, which r²SCAN misplaces.", "The magnetic cell is twice as large as the crystal's primitive cell. That folds the bands, so the next band can be the same one, brought from another wavevector.", "The remaining notes are on the crystal's structure and ground state.", "The magnetic order is undecided, since the lowest states are too close to rank with confidence.", "The gap depends on the order: in r²SCAN+rVV10 and on the same k-points, another state, with a net moment of 1.0 μB per formula unit, has a gap that is 0.07 eV narrower.", "Beside the open 4f shell of trivalent Ce, the gap in r²SCAN+rVV10 usually opens at the 4f levels, and one of this size was typically a third of HSE06's in our tests."], "on_the_method": {"known_error": "We have no test on magnets or on bands as narrow as its electrons' and holes', whose masses depend strongly on the functional, and whose real carriers often hop as small polarons."}}, "run_times": {"this_property": ["r²SCAN+rVV10 single point with band energies, 6 runs (16 atoms, 90 k-points, spin-polarised): from 48 s (bands at 40 k-points) to 3.4 min (bands at 320 k-points) on 16 vCPUs, summing to 11 min.", "BoltzTraP2, band interpolation and Boltzmann transport (16 atoms, 14 bands, 537 irreducible k-points): 30 s on 4 vCPUs (AMD EPYC).", "Together these used 3.0 vCPU-hours."]}}